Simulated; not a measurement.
{"material": "amorphous SiO₂/largely crystalline HfO₂ with an oxide layer of 75% Li and 25% Sr", "family": "dipole layers between amorphous silica and largely crystalline hafnia", "design": {"dopant": "Sr", "codopant": "Li", "share": 75}, "added_cations_1e14_per_cm2": {"Li": 5.44, "Sr": 1.81}, "method": "Learned potentials made this structure. NEP89 quenched the two films, and PET-MAD relaxed them, and then, with every mass set to 25 u, melted the middle of the stack at 5000 K, held it at 3200 K for 4.5 ps, cooled it to 1400 K in 9 ps and then to 100 K, and relaxed it. r²SCAN at 500 eV (PAW, Γ point, dipole correction) then relaxed it for up to 12 steps, towards 0.12 eV/Å. Atoms tagged 0 stayed where the potentials put them, and those tagged 2 moved as one body. The undoped stacks' and crystalline oxides' values were calculated beforehand in the DFT code, with the same PAW files. A threshold shift is the vacuum step of a blank, which is the same stack with a layer of HfO₂, less this stack's.", "check_against_measurements": "This method missed its check: for six elements, differences between mean shifts were 0.32 V off, where 0.25 was allowed and predicting no change gives 0.44. That supports a large change's direction, and not its size. The other quantities are unchecked. No measured shift was compared for Li. Measured with Sr alone, in other stacks: the most negative of five caps of unknown dose (Kirsch et al., Applied Physics Letters, 2008), whose shifts were 0.25 to 0.6 V in size (Sivasubramani et al., VLSI Symposium 2007).", "limits": "There is no silicon channel, gate metal or fixed charge, and the layer was put at the interface by hand. The potentials have no explicit long-range electrostatics. PET-MAD's energies favour large dipoles more than r²SCAN's do, so it probably exaggerates differences between layers. The slab's free faces can set its gap. The melt's height is fixed by an assumed volume for each oxide, which the added thickness mostly repeats.", "note": "This is one small glass. Its step scatters from glass to glass by 0.6 to 1.2 V, depending on the layer, so only the mean of many is a prediction. A state's shares are as the DFT code divides it among the atoms, and another division would give other shares.", "zero_of_the_shifts": "The blank only adds HfO₂ to HfO₂, which should shift nothing, yet its vacuum step lies 0.26 ± 0.05 V from that of the stack with no layer, for an unknown cause. So the zero of these shifts is unsure by about that much, and those from the blank were mostly more negative than the measured ones.", "threshold_shift_of_all_cells_V": {"mean": -1.035, "standard_error": 0.076, "cells": 128, "mean_from_the_stack_with_no_layer": -0.77}, "r2SCAN": {"vacuum_step_hafnia_less_silica_eV": 0.229, "slab_gap_eV": 3.789, "highest_filled_state_shares": {"Si": 0.0, "O": 0.96, "Hf": 0.04, "Li": 0.0, "Sr": 0.0}, "lowest_empty_state_shares": {"Si": 0.21, "O": 0.68, "Hf": 0.01, "Li": 0.09, "Sr": 0.01}, "threshold_shift_V": -1.922, "largest_force_left_eV_per_angstrom": 0.108, "dopants": {"Li": {"effective_coordination_number": 2.79, "oxygen_bond_angstrom": 1.919, "share_of_its_oxygens_on_Si": 0.79, "share_of_its_oxygens_on_Hf": 0.29}, "Sr": {"effective_coordination_number": 5.44, "oxygen_bond_angstrom": 2.546, "share_of_its_oxygens_on_Si": 0.3, "share_of_its_oxygens_on_Hf": 0.8}}, "Si_O_Si_bridges": 43, "oxygens_on_one_Si": 10, "O_O_bonds": 0}, "structure_from_the_learned_potentials": {"cell_angstrom": [10.5, 10.5, 28.0], "elements": "Si O O O O O Si O O O O O Si Si O Si O O O Si O O O Si O Si Si Si O O Si Si O Si Si Si O O O Si Si O Si O O Si O O O O O Si O Si O O O O Si O Si O Si O O O O O O O O O O O O O O O Hf Hf O O O O O Hf Hf Hf Hf O O O O O O O Hf O Hf Hf O Hf O Hf Hf O O O O O Hf O O O O O O Hf O O O Hf O O Hf Hf O Hf O O Hf O Hf Hf O Hf O O O O O O Hf Hf Li Li O Li O Sr O O O Li Li Li Sr", "tags": "1101111100111111100001001000011101100010000010000010101010100010111001111112221212212121112122112122222122211121121221121211111222122122111222111111111111111", "positions_angstrom": [[0.219, 2.273, 11.857], [4.35, 7.388, 10.818], [5.498, 1.942, 7.96], [0.022, 0.952, 12.783], [6.535, 1.895, 11.4], [2.105, 10.143, 10.813], [1.188, 8.749, 10.849], [4.281, 3.595, 13.415], [8.62, 5.064, 6.861], [3.021, 6.167, 8.167], [3.456, 1.581, 15.109], [5.779, 4.864, 10.647], [5.75, 8.206, 11.091], [7.116, 1.512, 12.814], [2.864, 5.316, 11.004], [8.721, 4.093, 13.224], [10.209, 9.268, 11.329], [2.45, 4.68, 5.958], [6.457, 4.384, 8.19], [3.416, 8.642, 6.422], [3.221, 0.674, 7.6], [8.055, 5.786, 9.508], [1.993, 8.897, 7.218], [6.089, 3.212, 7.138], [8.016, 2.637, 13.595], [8.752, 9.887, 7.483], [2.376, 6.126, 6.652], [6.188, 8.374, 7.973], [5.011, 3.895, 6.135], [3.87, 1.475, 10.067], [3.247, 6.65, 11.773], [2.78, 1.051, 11.257], [9.232, 0.253, 6.183], [7.153, 5.648, 10.915], [4.338, 5.035, 14.316], [0.744, 7.982, 7.744], [3.233, 3.182, 7.953], [9.786, 8.64, 7.655], [1.015, 7.909, 9.42], [7.53, 5.58, 7.977], [8.826, 3.444, 6.762], [0.48, 1.343, 7.801], [0.002, 1.269, 6.241], [3.533, 9.895, 5.391], [1.961, 7.714, 11.872], [3.462, 3.5, 6.354], [7.404, 2.807, 6.29], [4.726, 8.61, 7.355], [8.807, 0.345, 8.802], [3.287, 2.171, 5.447], [6.907, 7.132, 11.517], [3.953, 1.818, 8.502], [1.796, 2.314, 11.45], [2.821, 0.724, 5.994], [3.964, 6.312, 13.233], [9.991, 2.781, 5.834], [3.723, 1.059, 12.562], [9.069, 2.975, 8.304], [9.598, 10.102, 12.625], [6.768, 6.92, 7.554], [9.789, 1.638, 8.861], [0.836, 6.633, 6.814], [4.272, 1.999, 13.83], [7.237, 9.408, 7.309], [5.506, 9.383, 12.106], [10.033, 1.976, 10.409], [10.205, 3.587, 12.629], [3.229, 7.18, 5.741], [1.272, 0.677, 5.48], [8.056, 4.737, 11.893], [5.845, 1.366, 13.924], [6.154, 8.7, 9.56], [1.079, 8.788, 18.796], [9.164, 5.278, 19.052], [6.336, 8.7, 18.809], [10.19, 5.239, 22.56], [2.133, 5.245, 22.599], [7.701, 3.497, 20.791], [2.594, 1.728, 17.219], [0.985, 10.489, 22.179], [8.059, 0.154, 12.692], [10.227, 3.488, 20.602], [2.134, 8.738, 22.599], [1.154, 1.672, 18.686], [4.934, 5.251, 22.54], [10.431, 0.075, 18.506], [3.565, 8.743, 21.064], [10.189, 3.579, 18.35], [2.642, 4.982, 17.203], [8.588, 5.049, 14.481], [4.936, 1.75, 22.542], [3.872, 8.673, 18.962], [10.227, 6.991, 20.603], [4.976, 6.995, 20.582], [1.31, 3.384, 16.904], [9.011, 8.745, 18.945], [8.818, 5.246, 21.087], [3.516, 6.974, 17.074], [8.817, 1.746, 21.086], [0.985, 6.991, 22.181], [7.703, 6.998, 20.791], [6.226, 10.499, 22.174], [4.934, 8.748, 22.538], [2.542, 8.746, 17.422], [0.986, 3.49, 22.181], [2.447, 10.491, 20.781], [4.975, 3.494, 20.586], [6.302, 1.806, 18.222], [1.046, 5.42, 18.344], [3.866, 5.223, 18.933], [6.227, 3.498, 22.174], [8.707, 3.851, 16.939], [1.266, 0.049, 16.775], [7.374, 5.248, 22.604], [3.832, 1.684, 18.94], [2.449, 3.494, 20.784], [10.19, 8.747, 22.558], [0.42, 9.191, 15.501], [6.287, 5.082, 17.966], [2.136, 1.74, 22.598], [9.13, 1.722, 18.792], [6.227, 6.998, 22.171], [6.466, 10.149, 16.646], [2.406, 8.855, 15.143], [5.147, 6.952, 18.368], [7.529, 5.434, 16.251], [9.307, 9.988, 16.687], [3.566, 1.743, 21.067], [7.377, 1.75, 22.609], [7.699, 10.5, 20.792], [5.251, 3.442, 18.554], [7.374, 8.75, 22.604], [3.565, 5.246, 21.066], [5.292, 0.011, 18.43], [2.446, 6.994, 20.779], [8.817, 8.749, 21.085], [6.31, 7.281, 16.643], [2.989, 5.178, 15.199], [3.92, 3.391, 17.074], [4.974, 10.496, 20.585], [10.194, 1.74, 22.555], [10.225, 10.487, 20.6], [10.254, 6.99, 18.446], [7.683, 8.67, 17.322], [4.28, 4.144, 11.528], [4.309, 5.745, 9.48], [3.801, 10.374, 17.086], [1.84, 5.83, 9.543], [8.78, 6.918, 16.935], [4.761, 9.616, 14.764], [0.766, 7.604, 16.613], [9.844, 9.13, 13.863], [5.765, 5.085, 15.03], [2.555, 7.008, 14.878], [5.498, 0.417, 11.041], [6.644, 3.217, 10.189], [7.898, 1.625, 16.398]]}, "structure_after_r2SCAN": {"cell_angstrom": [10.5, 10.5, 28.0], "elements": "Si O O O O O Si O O O O O Si Si O Si O O O Si O O O Si O Si Si Si O O Si Si O Si Si Si O O O Si Si O Si O O Si O O O O O Si O Si O O O O Si O Si O Si O O O O O O O O O O O O O O O Hf Hf O O O O O Hf Hf Hf Hf O O O O O O O Hf O Hf Hf O Hf O Hf Hf O O O O O Hf O O O O O O Hf O O O Hf O O Hf Hf O Hf O O Hf O Hf Hf O Hf O O O O O O Hf Hf Li Li O Li O Sr O O O Li Li Li Sr", "tags": "1101111100111111100001001000011101100010000010000010101010100010111001111112221212212121112122112122222122211121121221121211111222122122111222111111111111111", "positions_angstrom": [[0.37, 2.128, 11.819], [4.453, 7.242, 10.751], [5.498, 1.942, 7.96], [0.167, 0.805, 12.734], [6.721, 1.649, 11.268], [2.262, 9.976, 10.727], [1.31, 8.616, 10.798], [4.468, 3.334, 13.24], [8.62, 5.064, 6.861], [3.021, 6.167, 8.167], [3.642, 1.303, 14.961], [5.875, 4.71, 10.642], [5.843, 8.05, 11.071], [7.292, 1.323, 12.702], [2.952, 5.173, 10.881], [8.908, 3.932, 13.074], [10.339, 9.17, 11.228], [2.45, 4.68, 5.958], [6.457, 4.384, 8.19], [3.416, 8.642, 6.422], [3.221, 0.674, 7.6], [8.102, 5.759, 9.475], [1.993, 8.897, 7.218], [6.089, 3.212, 7.138], [8.203, 2.477, 13.418], [8.752, 9.887, 7.483], [2.376, 6.126, 6.652], [6.188, 8.374, 7.973], [5.011, 3.895, 6.135], [3.963, 1.403, 10.034], [3.359, 6.473, 11.699], [2.914, 0.876, 11.207], [9.232, 0.253, 6.183], [7.244, 5.508, 10.888], [4.565, 4.769, 14.148], [0.744, 7.982, 7.744], [3.233, 3.182, 7.953], [9.786, 8.64, 7.655], [1.056, 7.813, 9.375], [7.53, 5.58, 7.977], [8.826, 3.444, 6.762], [0.48, 1.343, 7.801], [0.002, 1.269, 6.241], [3.533, 9.895, 5.391], [2.069, 7.543, 11.782], [3.462, 3.5, 6.354], [7.404, 2.807, 6.29], [4.726, 8.61, 7.355], [8.807, 0.345, 8.802], [3.287, 2.171, 5.447], [6.994, 6.984, 11.508], [3.953, 1.818, 8.502], [1.932, 2.136, 11.395], [2.821, 0.724, 5.994], [4.134, 6.067, 13.1], [9.991, 2.781, 5.834], [3.9, 0.82, 12.456], [9.069, 2.975, 8.304], [9.766, 9.938, 12.573], [6.768, 6.92, 7.554], [9.789, 1.638, 8.861], [0.836, 6.633, 6.814], [4.467, 1.754, 13.71], [7.237, 9.408, 7.309], [5.636, 9.216, 12.097], [10.11, 1.922, 10.394], [10.415, 3.474, 12.557], [3.229, 7.18, 5.741], [1.272, 0.677, 5.48], [8.225, 4.559, 11.742], [6.04, 1.169, 13.804], [6.202, 8.65, 9.564], [1.454, 8.41, 18.579], [9.515, 4.918, 18.821], [6.711, 8.347, 18.616], [10.583, 4.864, 22.343], [2.526, 4.869, 22.382], [8.094, 3.121, 20.574], [2.94, 1.367, 17.047], [1.378, 10.114, 21.963], [8.226, -0.042, 12.656], [10.62, 3.113, 20.386], [2.527, 8.363, 22.382], [1.553, 1.26, 18.525], [5.328, 4.875, 22.324], [10.804, -0.298, 18.306], [3.958, 8.368, 20.848], [10.528, 3.23, 18.137], [2.984, 4.617, 17.034], [8.828, 4.919, 14.294], [5.329, 1.375, 22.326], [4.249, 8.312, 18.736], [10.62, 6.615, 20.386], [5.369, 6.62, 20.366], [1.646, 3.015, 16.749], [9.389, 8.376, 18.735], [9.211, 4.871, 20.87], [3.873, 6.618, 16.85], [9.21, 1.371, 20.87], [1.378, 6.616, 21.965], [8.096, 6.623, 20.575], [6.619, 10.123, 21.958], [5.328, 8.372, 22.322], [2.912, 8.396, 17.218], [1.38, 3.115, 21.965], [2.84, 10.115, 20.564], [5.368, 3.118, 20.37], [6.673, 1.451, 17.991], [1.408, 5.066, 18.168], [4.235, 4.866, 18.721], [6.62, 3.122, 21.957], [9.062, 3.513, 16.692], [1.627, -0.322, 16.575], [7.768, 4.873, 22.387], [4.23, 1.317, 18.729], [2.842, 3.118, 20.568], [10.583, 8.371, 22.342], [0.774, 8.841, 15.305], [6.637, 4.722, 17.775], [2.53, 1.364, 22.382], [9.507, 1.361, 18.549], [6.62, 6.623, 21.955], [6.834, 9.79, 16.438], [2.737, 8.535, 14.899], [5.501, 6.599, 18.171], [7.851, 5.13, 16.099], [9.677, 9.62, 16.502], [3.959, 1.368, 20.85], [7.77, 1.374, 22.392], [8.092, 10.124, 20.576], [5.61, 3.072, 18.343], [7.768, 8.374, 22.388], [3.958, 4.87, 20.85], [5.664, -0.342, 18.225], [2.84, 6.618, 20.563], [9.21, 8.374, 20.869], [6.664, 6.935, 16.461], [3.216, 4.832, 15.03], [4.265, 3.035, 16.873], [5.367, 10.121, 20.369], [10.588, 1.365, 22.339], [10.618, 10.111, 20.383], [10.625, 6.626, 18.237], [8.048, 8.321, 17.134], [4.322, 3.959, 11.414], [4.342, 5.637, 9.419], [4.169, 10.021, 16.874], [1.844, 5.777, 9.524], [9.141, 6.573, 16.736], [5.084, 9.303, 14.595], [1.145, 7.223, 16.375], [10.074, 8.904, 13.736], [6.004, 4.824, 14.816], [2.762, 6.662, 14.872], [5.644, 0.204, 10.94], [6.762, 3.075, 10.201], [8.282, 1.263, 16.224]]}, "run_times": ["melt and quench of 2 cells with the learned potential PET-MAD, 64 runs (157 atoms): 3,216 to 5,076 s each on 4 vCPUs (AMD EPYC).", "r²SCAN relaxation, 128 runs (157 atoms): 80 to 782 s each on 16 vCPUs (AMD EPYC, Intel Xeon).", "HSE06 single point, 4 runs (157 atoms): 375 to 654 s each on 16 vCPUs (AMD EPYC)."]}